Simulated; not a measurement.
{"formula": "K3Na(NO3)2", "space_group": "P-3m1", "property": "refractive index and optical absorption", "method": {"name": "r²SCAN by independent particles, moved to HSE06's gap, without excitons, local fields, phonons or spin–orbit coupling", "program": "dft", "known_error": "We have no test on magnets, and in our tests on 54 other crystals with direct gaps over 1.2 eV, it missed the refractive index measured below the gap by 3% on average."}, "notes": ["In a magnet one shift for all transitions is crude, and those within an ion's own shell, which colour many such crystals, are missing. Local fields, which are strong in a molecule or a molecular ion, would lower the index most along its bonds, and can halve the birefringence.", "The onsets share the error of HSE06's gap. We have no test on such magnets, and in our tests on 44 magnetic insulators of 3d metals HSE06 missed the measured gap by 0.7 eV on average.", "The remaining notes are on the crystal's structure and ground state.", "r²SCAN can choose the wrong magnetic order, or give one to a crystal that really has none."], "caution": "The crystal's structure or ground state is in some doubt; see the notes after the results.", "structure": {"cell": {"a": 5.538, "c": 6.845}, "sites": [["K", "1a", 0, 0, 0], ["K", "2d", "1/3", "2/3", 0.3295], ["Na", "1b", 0, 0, 0.5], ["N", "2d", "1/3", "2/3", 0.7553], ["O", "6i", 0.1974, 0.8026, 0.7141]], "relaxed_in": "r²SCAN", "starting_structure": "a calculated one from the Alexandria database"}, "values": {"refractive_index_at_long_wavelengths": 1.57, "electronic_permittivity": 2.48, "refractive_index_at_589_nm": 1.62, "refractive_index_at_589_nm_by_polarisation": {"across c": 1.65, "along c": 1.55}, "birefringence_at_long_wavelengths": 0.109, "birefringence_at_589_nm": 0.101, "abbe_number": 12, "onset_of_direct_absorption_at_1_per_μm_eV": 3.23, "onset_above_band_gap_eV": 0.22, "onset_of_direct_absorption_at_10_per_μm_eV": 3.23, "direct_absorption_at_589_nm_per_μm": 0, "efficiency_of_an_ideal_solar_cell_0.5_μm_thick_by_direct_absorption_percent": 1.2}, "ground_state": {"method": "r²SCAN", "program": "dft", "energy_above_hull_meV_per_atom": 44, "magnetic_order": "antiferromagnetic"}, "notes_on_the_results": {"notes": ["Every transition is moved up by 1.34 eV, which makes the least direct gap 3.23 eV, as in HSE06. The band gap in HSE06 is 3.01 eV, and without phonons nothing is absorbed between the two.", "The transition across r²SCAN's least direct gap, at M, is weak: its Kane energy 2|p|²/m is 0.07 eV, as a mean over polarisations (0.08 across c and 0.05 along c). No transition at that point up to 3.0 eV higher has a mean Kane energy of 1 eV. But absorption is strong just above that gap, so the transition across the least direct gap doesn't describe the edge.", "Up to 10 eV, the mean ε₂, smoothed by 0.1 eV, has peaks of 3.1 at 5.9 eV and 1.3 at 6.6 eV.", "Sunlight (AM1.5G) offers 1.8 mA/cm² above the band gap of 3.01 eV, of which a film 500 nm thick on a mirror, with no reflection at its front, absorbs 0.5 by direct transitions. With only the radiative loss of a perfect absorber with that gap, a film's efficiency would be 1.2%.", "The remaining notes are on the crystal's structure and ground state.", "Where a spin is spread over several atoms, as here, the gap in r²SCAN was typically about half of HSE06's in our tests."]}, "run_times": {"this_property": ["HSE06 single point with band energies (12 atoms, 36 k-points, bands at 3 k-points, spin-polarised): 40 s on 16 vCPUs (Intel Xeon).", "r²SCAN single point with independent-particle optics (12 atoms, 288 k-points, 80 bands, k·p interpolation between the k-points, spin-polarised): 90 s on 4 vCPUs (Intel Xeon).", "r²SCAN single point with independent-particle optics (12 atoms, 288 k-points, 1 k-point for the optics, 19 empty bands, spin-polarised): 1.9 min on 4 vCPUs (Intel Xeon).", "Together these used 24 vCPU-minutes."]}}